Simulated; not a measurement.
{"formula": "KFe2Cl6", "space_group": "P-1", "property": "relaxed structure and formation energy", "method": {"name": "r²SCAN+U+rVV10 (U = 2.5 eV on Fe)", "program": "dft", "known_error": "On oxides and halides with a U in our tests, it missed measured formation enthalpies by 0.03 eV per atom and volumes by 2% on average. Its competing phases and elements may have used any of our builds. Put on one zero, their energies agreed within 0.13 meV per atom in nine of ten, but about one magnetic run in fifty ended in another state."}, "notes": ["A learned potential took the relaxation's first steps, and DFT finished it. No distortion of lower symmetry was looked for, except any that an order of spins or orbitals brings, so the crystal may be unstable against one.", "The hull is built from a list of measured and predicted phases of these elements, in the same method. Most of those were relaxed by a learned potential and then loosely by DFT, which in a few left the potential's cell as it was.", "The energies of the metals with a U, and of O₂, F₂ and Cl₂, each have a shift that is fitted to measured formation enthalpies.", "A label such as Fe1 counts that element's sites, in the structure's order.", "The formation energy is relative to bcc K, Fe's fitted energy and Cl₂'s fitted energy.", "Its gap is called direct or indirect in the zone of the magnetic cell, which is twice as large as the crystal's primitive cell and folds its bands.", "In our tests on five chlorides and bromides, the gap in r²SCAN with a U was up to 1.5 eV too narrow.", "r²SCAN+U+rVV10 can choose the wrong magnetic order, or give one to a crystal that really has none.", "With a U, an order of the d orbitals can distort a crystal far more than it really does."], "caution": "Some of these results are doubtful; see the notes after them.", "structure": {"cell": {"a": 5.745, "b": 8.898, "c": 9.522, "alpha": 81.73, "beta": 88.27, "gamma": 76.02}, "sites": [["K", "2i", 0.2468, 0.0736, 0.2807], ["Fe", "2i", 0.0333, 0.3328, 0.6336], ["Fe", "2i", 0.4942, 0.6629, 0.095], ["Cl", "2i", 0.0209, 0.6032, 0.6252], ["Cl", "2i", 0.1243, 0.3171, 0.8975], ["Cl", "2i", 0.2067, 0.0704, 0.6247], ["Cl", "2i", 0.2816, 0.8986, 0.0092], ["Cl", "2i", 0.388, 0.6842, 0.3347], ["Cl", "2i", 0.4795, 0.3989, 0.1472]], "relaxed_in": "r²SCAN+U+rVV10 (U = 2.5 eV on Fe)", "before_relaxation": {"source": "a calculated one from the Alexandria database", "space_group": "C2/c", "cell": {"a": 6.719, "b": 14.365, "c": 14.611, "beta": 90.39}, "sites": [["K", "4e", 0, 0.0603, 0.25], ["Fe", "8f", 0.1158, 0.3518, 0.169], ["Cl", "8f", 0.1916, 0.2118, 0.1222], ["Cl", "8f", 0.2274, 0.4747, 0.0966], ["Cl", "8f", 0.2279, 0.3643, 0.3198]]}}, "values": {"formation_energy_eV_per_atom": -1.339, "energy_above_hull_meV_per_atom": 61, "band_gap_eV": 1.32, "gap_is_direct": true, "least_direct_gap_eV": 1.32, "density_g_per_cm3": 2.58, "volume_Å3_per_atom": 25.97, "magnetic_order": "antiferromagnetic", "kind_of_order_is_decided_in_this_method": true, "net_moment_μB_per_formula_unit": 0.0, "dimensions_of_bonding": 3, "is_polar": false, "nearest_neighbours_Å": {"Fe–Cl": 2.21, "K–Cl": 3.16}, "neighbours": {"K": "8 Cl at 3.16 to 3.83 Å [1 more Cl at 3.96 Å]", "Fe1": "5 Cl at 2.32 to 2.56 Å [FeCl₅ square pyramid]", "Fe2": "5 Cl at 2.21 to 2.44 Å", "Cl1, Cl5 and Cl6": "2 Fe at 2.35 to 2.47 Å (95 to 108° apart) and 1 K at 3.16 to 3.53 Å", "Cl2": "2 Fe at 2.25 and 2.56 Å (105° apart)", "Cl3": "1 Fe at 2.32 Å and 3 K (1 at 3.20, 1 at 3.22 and 1 at 3.27 Å)", "Cl4": "1 Fe at 2.21 Å and 2 K at 3.18 and 3.83 Å"}, "shortest_distances_of_other_pairs_Å": {"Fe–Fe": 3.58}, "lowest_mixture_of_other_formulas": [{"formula": "KFeCl4", "space_group": "P2_1/c", "share_of_atoms": 0.667, "formation_energy_eV_per_atom": -1.492, "structure_is_from": "the Materials Project"}, {"formula": "FeCl2", "space_group": "C2/m", "share_of_atoms": 0.333, "formation_energy_eV_per_atom": -1.217, "structure_is_from": "the Materials Project"}], "energy_above_that_mixture_meV_per_atom": 61}, "notes_on_the_results": {"notes": ["The crystal's relaxation began in space group C2/c with 18 atoms in the primitive cell, and didn't keep that symmetry.", "Through its 5 Cl, each Fe shares an edge with 1 Fe, and corners with 2 Fe (Fe–Cl–Fe 105 to 108°). That count leaves out K.", "No other structure of this formula was found to lie lower.", "Against the structure on which the magnetic orders were first compared, the lowest one's relaxation strains the crystal by up to 8.9% and shifts atoms by up to 1.27 Å.", "Occupations of the d shells' natural orbitals, out of 1 for each spin, with U = 2.5 eV on Fe: Fe1, majority 1.00 × 3, 0.99 × 2 and minority 0.98, 0.15, 0.06, 0.05, 0.04; Fe2, majority 1.00 × 4, 0.99 and minority 0.34, 0.24, 0.18, 0.09 × 2.", "The electrons with a U may settle in several states, and this is the lowest that a search found in this cell. The orbitals with a U have less symmetry than the starting structure, and the atoms were free to follow."]}, "run_times": {"relaxation_and_ground_state": ["The learned potential PET-OMat, first guess at the structure, which DFT may not use (18 atoms): 15 s on 4 vCPUs (AMD EPYC).", "r²SCAN+U+rVV10 single point, 88 runs (spin-polarised): from 7 s (18 atoms, 36 k-points, light settings) to 4.8 min (36 atoms, 80 k-points) on 16 vCPUs, summing to 43 min.", "r²SCAN+U+rVV10 single point, 2 runs (18 atoms, light settings): 11 s (18 k-points) and 12 s (24 k-points) on 4 vCPUs (Intel Xeon).", "r²SCAN+U+rVV10 relaxation, 24 runs (spin-polarised): from 13 s (18 atoms, 45 k-points, 2 steps) to 6.0 min (72 atoms, 12 k-points, 21 steps) on 16 vCPUs, summing to 37 min.", "r²SCAN+U+rVV10 single point, 5 runs (spin-polarised, light settings): from 53 s (18 atoms, 40 k-points) to 4.5 min (36 atoms, 20 k-points) on 16 vCPUs, summing to 12 min.", "r²SCAN+U+rVV10 relaxation, with its SCF unconverged (36 atoms, 48 k-points, spin-polarised): 4.4 min on 16 vCPUs (AMD EPYC).", "r²SCAN+U+rVV10 relaxation (36 atoms, 48 k-points, spin-polarised, 9 steps): 33 min on 32 vCPUs (Intel Xeon).", "r²SCAN+U+rVV10 search for the lowest filling of the orbitals (18 atoms, 6 k-points, spin-polarised, light settings): 4.0 min on 4 vCPUs (Intel Xeon).", "r²SCAN+U+rVV10 search for the lowest filling of the orbitals (36 atoms, 4 k-points, spin-polarised, light settings): 9.2 min on 16 vCPUs (Intel Xeon).", "r²SCAN+U+rVV10 single point with band energies, 2 runs (36 atoms, 80 k-points, spin-polarised): 92 s (bands at 37 k-points) and 93 s (bands at 30 k-points) on 16 vCPUs (AMD EPYC).", "Together these used 47 vCPU-hours."]}}